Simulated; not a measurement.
{"formula": "NaCoMnCl6", "space_group": "C2/c", "property": "refractive index and optical absorption", "method": {"name": "r²SCAN+U by independent particles, moved to HSE06's gap, without excitons, local fields, phonons or spin–orbit coupling", "program": "dft", "known_error": "We have no test on magnets, and in our tests on 54 other crystals with direct gaps over 1.2 eV, it missed the refractive index measured below the gap by 3% on average."}, "notes": ["The onsets share the error of HSE06's gap. In our tests on 44 magnetic insulators of 3d metals, HSE06 missed the measured gap, mostly an edge of absorption, by 0.7 eV on average, and was usually too wide.", "Coordinates of k are in the reciprocal axes of the conventional cell.", "The remaining notes are on the crystal's structure and ground state.", "In our tests on five chlorides and bromides, the gap in r²SCAN with a U was up to 1.5 eV too narrow.", "r²SCAN+U can choose the wrong magnetic order, or give one to a crystal that really has none."], "caution": "Some of these results are doubtful; see the notes after them.", "structure": {"cell": {"a": 6.445, "b": 10.575, "c": 12.248, "beta": 91.97}, "sites": [["Na", "4a", 0, 0, 0], ["Co", "4e", 0, 0.3188, 0.25], ["Mn", "4e", 0, 0.6614, 0.25], ["Cl", "8f", 0.1352, 0.4998, 0.8607], ["Cl", "8f", 0.1731, 0.1869, 0.8564], ["Cl", "8f", 0.1758, 0.1732, 0.3672]], "relaxed_in": "r²SCAN+U (U = 2.3 eV on Co and 1.7 eV on Mn)", "starting_structure": "a calculated one from the Alexandria database"}, "values": {"refractive_index_at_long_wavelengths": 1.91, "electronic_permittivity": 3.67, "refractive_index_at_589_nm": 2.04, "refractive_index_at_589_nm_by_polarisation": {"at 33° from a": 1.73, "at 35° from c": 2.1, "along b": 2.29}, "birefringence_at_long_wavelengths": 0.276, "birefringence_at_589_nm": 0.555, "abbe_number": null, "onset_of_direct_absorption_at_1_per_μm_eV": 1.85, "onset_above_band_gap_eV": 0.06, "onset_of_direct_absorption_at_10_per_μm_eV": 3.37, "direct_absorption_at_589_nm_per_μm": 0.49, "efficiency_of_an_ideal_solar_cell_0.5_μm_thick_by_direct_absorption_percent": 23.1}, "ground_state": {"method": "r²SCAN+U", "program": "dft", "energy_above_hull_meV_per_atom": 12, "magnetic_order": "ferrimagnetic", "kind_of_order_is_decided_in_this_method": false}, "notes_on_the_results": {"notes": ["Every transition is moved up by 1.08 eV, which makes the least direct gap 1.85 eV, as in HSE06. The band gap in HSE06 is 1.79 eV, and without phonons nothing is absorbed between the two.", "The transition across r²SCAN+U's least direct gap, at a point near k = (0, 0.46, 0), is weak: its Kane energy 2|p|²/m is 0.01 eV, as a mean over polarisations. No transition at that point up to 3.0 eV higher has a mean Kane energy of 1 eV.", "The polarisations' onsets lie close together: their spread, from where one reaches 1 per μm to where all do, is 0.04 eV.", "Up to 9 eV, the mean ε₂, smoothed by 0.1 eV, has 6 peaks, of which the lowest in energy and the most prominent are 0.67 at 2.0 eV, 1.3 at 2.8 eV, 1.9 at 3.6 eV and 1.9 at 6.4 eV.", "Light of 589 nm lies above the direct gap, so the index there is the real part of a complex one, which we haven't tested and which can change fast with the wavelength. The mean index doesn't rise from 656 nm to 486, where it is 2.22 and 1.97, so it has no Abbe number.", "The mean indices, the absorption, its onsets and the efficiency are from n and k averaged over the three principal polarisations, whose permittivities are the eigenvalues of the complex tensor. The electronic permittivity is the mean of those eigenvalues in the static limit, and so needn't be the mean index squared. At 589 nm the three polarisations have indices of 1.73, 2.10 and 2.29, and coefficients 4πk/λ of 0.10, 0.28 and 1.1 per μm. Where the polarisations differ much, a real film or powder can be far from their mean, depending on its grains' size and orientation.", "Sunlight (AM1.5G) offers 20.0 mA/cm² above the band gap of 1.79 eV, of which a film 500 nm thick on a mirror, with no reflection at its front, absorbs 16.9 by direct transitions. With only the radiative loss of a perfect absorber with that gap, a film's efficiency would be 23.1%. That is as uncertain as the absorption near the edge.", "The shift exceeds the gap that it corrects, so the strength of the absorption near the edge is uncertain. Where that absorption is strong, the index is uncertain too, even at long wavelengths. In a magnet one shift for all transitions is crude, and those within an ion's own shell, which colour many such crystals, are missing.", "The remaining notes are on the crystal's structure and ground state.", "The crystal's relaxation began in space group P-31c with 18 atoms in the primitive cell, and didn't keep that symmetry.", "The magnetic order is undecided, since the lowest states are too close to rank with confidence."]}, "run_times": {"this_property": ["HSE06 single point with band energies (18 atoms, 24 k-points, bands at 7 k-points, spin-polarised): 3.1 min on 16 vCPUs (Intel Xeon).", "r²SCAN+U single point with independent-particle optics (18 atoms, 108 k-points, 185 bands, k·p interpolation between the k-points, spin-polarised): 2.8 min on 16 vCPUs (Intel Xeon).", "r²SCAN+U single point with independent-particle optics (18 atoms, 108 k-points, 1 k-point for the optics, 47 empty bands, spin-polarised): 2.5 min on 16 vCPUs (Intel Xeon).", "Together these used 2.2 vCPU-hours."]}}